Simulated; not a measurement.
{"formula": "Fr2KZnF6", "space_group": "Fm-3m", "property": "electric field gradients and quadrupole couplings", "method": {"name": "r²SCAN", "program": "dft", "known_error": "In our tests on 74 crystals, none a known magnet or with a U, 83 quadrupole couplings lay typically 10% from the measured ones, but small ones can be far off, and in four salts with nearly degenerate d orbitals Fe's Mössbauer splittings were mostly 1.6 to 3 times too large."}, "notes": ["The gradients are for atoms at rest. Vzz is the tensor's principal value of largest size.", "The gradients are those of the magnetic state, whose order, uneven filling of the orbitals or slight distortion can give a site a gradient or an asymmetry that the structure's symmetry forbids. Where it makes a site's atoms differ, the largest is given.", "The values leave out spin–orbit coupling.", "The remaining notes are on the crystal's structure and ground state.", "Nearly all the compounds of Fr from which the hull is built are copies of like elements' compounds, so a missing competing phase is likelier than usual.", "Without a U, r²SCAN can turn an insulating oxide or halide with moments into a metal.", "r²SCAN can give a metal moments that are too large, or that the real one lacks, and can choose the wrong order."], "caution": "The crystal's structure or ground state is in some doubt; see the notes after the results.", "structure": {"cell": {"a": 9.11}, "sites": [["Fr", "8c", 0.25, 0.25, 0.25], ["K", "4a", 0, 0, 0], ["Zn", "4b", 0.5, 0.5, 0.5], ["F", "24e", 0.2855, 0, 0]], "relaxed_in": "r²SCAN", "starting_structure": "a guess, made by putting other elements into another crystal's structure, with its cell estimated from like compounds, by learned potentials and a fit to DFT's volumes"}, "values": {"sites": {"Fr": {"Vzz_1e21_V_per_m2": 0.0}, "K": {"Vzz_1e21_V_per_m2": 0.0}, "Zn": {"Vzz_1e21_V_per_m2": 0.0}, "F": {"Vzz_1e21_V_per_m2": 12.6, "asymmetry": 0.0, "Vzz_axis": "along ⟨100⟩ (towards a neighbouring Zn)"}}}, "ground_state": {"method": "r²SCAN", "program": "dft", "energy_above_hull_meV_per_atom": 0, "magnetic_order": "ferromagnetic", "kind_of_order_is_decided_in_this_method": false}, "notes_on_the_results": {"notes": ["Among the atoms of F, Vzz lies along 3 different directions.", "By Löwdin's projections, F's p orbital along the axis of Vzz holds 1.79 electrons, and the two across it 1.97 each on average. These counts move charge from anions to cations, so they compare only between sites with like neighbours, and to about 0.03 electron. In our tests an imbalance of under 0.2 electron followed the gradient poorly.", "The remaining notes are on the crystal's structure and ground state.", "The magnetic order is undecided, since the lowest states are too close to rank with confidence.", "The Zn ions lie on a symmetry axis and, by a rough count from the net moment, may have their d level partly filled. Uniform strains that split it led to no clearly lower state, but no run started from a Jahn–Teller distortion that alternates from ion to ion. So r²SCAN could have missed a gap that needs such a distortion, or an order of the orbitals or charges."]}, "run_times": {"this_property": ["r²SCAN single point with electric field gradients, 2 runs (10 atoms, spin-polarised): 18 s (1,024 k-points) and 37 s (13×13×13 k-mesh) on 16 vCPUs (Intel Xeon).", "r²SCAN single point (10 atoms, 8×8×8 k-mesh, spin-polarised): 25 s on 4 vCPUs (AMD EPYC).", "Together these used 16 vCPU-minutes."]}}